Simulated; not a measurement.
{"formula": "Mg2TaN3", "space_group": "C2/m", "property": "point defect", "of": {"defect": "Mg on Ta's site"}, "method": {"name": "r²SCAN supercell at one k-point, searched from several starting structures in PBEsol, corrected for its size, and set against HSE06's band edges", "program": "VASP 6.6.1, with our DFT code for the band edges and the permittivity, and pydefect 0.10.1 for the correction", "known_error": "This sort of defect wasn't checked systematically, but donors' levels deeper than 0.1 eV were 0.4 eV from measured ones on average, and anion vacancies' 0.6 eV; formation energies were 0.5 eV off for Schottky and Frenkel pairs, nearly all in halides, and a like calculation of neutral oxygen vacancies was 0.8 eV off."}, "notes": ["Charges from −1 to −3 were calculated, in a supercell of 96 atoms whose images lie 10.7 Å apart. There, at one mean-value k-point, away from Γ, VASP relaxed eight defect structures with PBEsol, and then, with r²SCAN, the best at each charge that the defect held. A relaxation stops, often at its first step in the second functional, once it is predicted to gain under 4 meV more in the first or 8 meV in the second, and that gain is counted. One that runs out of steps may have up to 50 meV left. The size correction (after Kumagai and Oba) uses a static permittivity of 22 to 81 by axis.", "Only the nearest neighbours are listed, so longer bonds may be left out.", "The remaining notes are on the crystal's structure and ground state.", "The gap in r²SCAN is typically 20 to 30% too narrow, by our tests."], "caution": "Some of these results are doubtful; see the notes after them.", "values": {"host_band_gap_eV": 2.13, "stable_charges": [0, -1, -2, -3], "further_charges_may_be_stable": true, "transition_levels": [{"charges": "0/-1", "above_valence_band_eV": 0.0, "below_conduction_band_eV": 2.13, "kind": "shallow acceptor"}, {"charges": "-1/-2", "above_valence_band_eV": 0.01, "below_conduction_band_eV": 2.12, "kind": "shallow acceptor"}, {"charges": "-2/-3", "above_valence_band_eV": 0.03, "below_conduction_band_eV": 2.1, "kind": "shallow acceptor"}], "formation_energy_with_fermi_level_at_valence_band_top_eV": {"0": 4.49, "-1": 4.5, "-2": 4.51, "-3": 4.54}, "formation_energy_with_fermi_level_in_mid_gap_eV": 1.34, "growth_for_these_energies": {"favours_the_defect": "most", "chemical_potentials_from_elements_at_0_K_eV": {"Mg": -0.85, "Ta": -3.15}, "in_equilibrium_with": ["N₂ gas at 1000 K and 1 bar", "solid Mg₃N₂ from the Materials Project"]}, "opposite_growth": {"chemical_potentials_from_elements_at_0_K_eV": {"Mg": 0.0, "Ta": -0.49}, "in_equilibrium_with": ["solid MgTa₂N₃ from the Materials Project"], "adds_to_formation_energy_eV": 1.81}}, "structure": {"cell": {"a": 5.35, "b": 9.251, "c": 5.351, "beta": 109.64}, "sites": [["Mg", "2a", 0, 0, 0], ["Mg", "2d", 0, 0.5, 0.5], ["Mg", "4g", 0, 0.3372, 0], ["Ta", "4h", 0, 0.168, 0.5], ["N", "4i", 0.2308, 0, 0.7377], ["N", "8j", 0.2479, 0.1743, 0.2672]], "relaxed_in": "r²SCAN", "starting_structure": "a guess, made by putting other elements into another crystal's structure, and relaxing or resizing it with learned potentials"}, "ground_state": {"method": "r²SCAN", "program": "our DFT code", "energy_above_hull_meV_per_atom": 0, "magnetic_order": "none"}, "notes_on_the_results": {"notes": ["Aligned by the mean electrostatic potential, HSE06's valence-band top lies 0.52 eV below r²SCAN's, and its conduction-band bottom 0.08 eV above r²SCAN's, whose gap is 1.54 eV with the supercell's settings. These values leave out spin–orbit coupling, which narrows the ground state's gap by 0.03 eV. Unless it is said below, a deep level stays put while those edges move, so its depth changes by that edge's shift.", "The level (0/−1) is shallow: no supercell had that charge, and a hydrogen-like model with a calculated band mass of 0.66 free-electron masses binds it by under 0.01 eV. The level (−1/−2) is shallow: no deeper state of its hole was found by a search that began in PBEsol, and a hydrogen-like model with a calculated band mass of 0.66 free-electron masses binds it by roughly 0.014 eV. The level (−2/−3) is shallow: no deeper state of its hole was found by a search that began in PBEsol, and a hydrogen-like model with a calculated band mass of 0.66 free-electron masses binds it by roughly 0.032 eV.", "At a charge of −3, it has 6 N at 2.20 Å, where Ta had 6 N at 2.09 to 2.12 Å.", "No run was made at a charge of 0, so a deeper state there isn't ruled out. No run was made at a positive charge, since the search stops where PBEsol shows no level of the defect's own for more holes, so such a state isn't ruled out.", "N₂ is taken as no richer than at 1000 K and 1 bar, and all else is at 0 K. With the Fermi level less than 0.62 eV below the conduction-band bottom its energy is below zero, so it would form until it had pushed the Fermi level back."]}, "run_times": {"this_property": ["Our DFT code, r²SCAN single point (12 atoms, 84 k-points): 6 s on 4 vCPUs (AMD EPYC).", "Our DFT code, HSE06 single point with band energies (12 atoms, 84 k-points, bands at 2 k-points): 51 s on 16 vCPUs (AMD EPYC).", "Our DFT code, r²SCAN single point with band energies (12 atoms, 180 k-points, bands at 4 k-points): 6 s on 4 vCPUs (AMD EPYC).", "Our DFT code, r²SCAN DFPT Γ-point phonons, permittivity and Born charges with their ground state (12 atoms, 5×5×5 k-mesh, further k-points of its own for the field's response): 26 s on 16 vCPUs (AMD EPYC).", "pydefect, finite-size charge corrections, 11 runs: 2 to 4 s each on 4 vCPUs (AMD EPYC), summing to 30 s.", "Its runs, timed or not, include those on the perfect crystal, and any on an element, but not those behind its hull of competing phases."]}}